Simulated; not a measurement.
{"formula": "NaClO3", "space_group": "P2_13", "property": "the electronic and static permittivities, Born charges and optical vibrations at Γ", "method": {"name": "the dielectric response, starting from the crystal as relaxed in r²SCAN", "program": "our DFT code", "run_in": "r²SCAN", "as_run": ["Our DFT code calculated the response to a field and the vibrations at Γ by perturbation theory in r²SCAN, for the relaxed crystal."], "by_quantity": ["birefringence: r²SCAN, of the electrons alone, at long wavelengths; in size", "refractive index: r²SCAN, of the electrons alone, at long wavelengths"], "in_general": "Perturbation theory gives the electronic permittivity and, except in most magnets, the Born charges. Where it can't take the ground state's functional, another stands in. Harmonic vibrations give the ions' part. Against measurements, r²SCAN's electronic permittivity was typically 5% off (HSE06's 2%), at worst 31% high or 66% low, and the top frequency 3%. Across 120 crystals, r²SCAN's static permittivity was typically 4% off below 20, and 21% above. Our DFT code gives the electrons' response and force constants. A repeat uses VASP. Our own scripts take slopes where runs give only forces or Berry phases, impose symmetry and sum rules, find the modes, and apply Gonze and Lee's formulas."}, "notes": ["Our DFT code calculated the response to a field and the vibrations at Γ by perturbation theory in r²SCAN, for the relaxed crystal."], "structure": {"cell": {"a": 6.539}, "sites": [["Na", "4a", 0.0692, 0.0692, 0.0692], ["Cl", "4a", 0.4152, 0.4152, 0.4152], ["O", "12b", 0.0007, 0.1993, 0.4063]], "relaxed_in": "r²SCAN", "starting_structure": "a measured one from the Crystallography Open Database"}, "values": {"electronic_permittivity": 2.32, "static_permittivity": 5.1, "refractive_index": 1.524, "birefringence": 0, "lowest_optical_vibration_at_Γ_in_cm⁻¹": 70, "highest_vibration_at_Γ_without_the_longitudinal_shift_in_cm⁻¹": 992, "highest_vibration_at_Γ_with_the_longitudinal_shift_in_cm⁻¹": 1037}, "notes_on_the_results": {"notes": ["Electronic permittivity ε∞, with the ions held: 2.32. Well below the gap and above the vibrations, the mean gives a refractive index of 1.524.", "Born charges in e, as means over directions: Na +1.15, Cl +2.26 (principal values +1.31, +2.74 and +2.74), O −1.14 (principal values −2.02, −0.74 and −0.65).", "Static permittivity, with the ions free and the cell held: 5.09. Of the 2.77 that the ions add to the mean, 1.01 comes from the vibration at 152 cm⁻¹ (kinetic energy 46% Na and 45% O), 0.52 from that at 79 cm⁻¹ (53% O, 28% Na and 20% Cl) and 0.34 from that at 193 cm⁻¹ (57% Na, 32% O and 11% Cl). The polar vibrations' mean frequency, weighted by what each adds and taken over inverse squares, is 135 cm⁻¹.", "Optical vibrations at Γ, without the longitudinal shift, run from 70 to 992 cm⁻¹, and number 57. The lowest one's kinetic energy is 50% O, 28% Cl and 22% Na, and the highest one's 62% O and 37% Cl. With the field that a long polar wave brings, the highest frequency in any direction is 1037 cm⁻¹."]}, "run_times": {"this_calculation": ["Our DFT code, r²SCAN DFPT Γ-point phonons, permittivity and Born charges with their ground state (20 atoms, 32 k-points): 62 s on 16 vCPUs (AMD EPYC)."]}}